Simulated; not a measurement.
{"material": "amorphous SiO₂/largely crystalline HfO₂ with an oxide layer of 50% Nb and 50% P", "family": "dipole layers between amorphous silica and largely crystalline hafnia", "design": {"dopant": "P", "codopant": "Nb", "share": 50}, "added_cations_1e14_per_cm2": {"Nb": 3.63, "P": 3.63}, "method": "Learned potentials made this structure. NEP89 quenched the two films, and PET-MAD relaxed them, and then, with every mass set to 25 u, melted the middle of the stack at 5000 K, held it at 3200 K for 4.5 ps, cooled it to 1400 K in 9 ps and then to 100 K, and relaxed it. r²SCAN at 500 eV (PAW, Γ point, dipole correction) then relaxed it for up to 12 steps, towards 0.12 eV/Å. Atoms tagged 0 stayed where the potentials put them, and those tagged 2 moved as one body. The undoped stacks' and crystalline oxides' values were calculated beforehand in the DFT code, with the same PAW files. A threshold shift is the vacuum step of a blank, which is the same stack with a layer of HfO₂, less this stack's. In trials with P alone, no chain of bonds joined the silica to the hafnia in 3 of 16 cells. The shift of such a cell is that of two separate faces with the oxide between them, and not of a bonded gate stack.", "check_against_measurements": "This method missed its check: for six elements, differences between mean shifts were 0.32 V off, where 0.25 was allowed and predicting no change gives 0.44. That supports a large change's direction, and not its size. The other quantities are unchecked. No measured shift was compared for Nb. No measured shift was compared for P.", "limits": "There is no silicon channel, gate metal or fixed charge, and the layer was put at the interface by hand. The potentials have no explicit long-range electrostatics. PET-MAD's energies favour large dipoles more than r²SCAN's do, so it probably exaggerates differences between layers. The slab's free faces can set its gap. The melt's height is fixed by an assumed volume for each oxide, which the added thickness mostly repeats.", "note": "This is one small glass. Its step scatters from glass to glass by 0.6 to 1.2 V, depending on the layer, so only the mean of many is a prediction. A state's shares are as the DFT code divides it among the atoms, and another division would give other shares.", "zero_of_the_shifts": "The blank only adds HfO₂ to HfO₂, which should shift nothing, yet its vacuum step lies 0.26 ± 0.05 V from that of the stack with no layer, for an unknown cause. So the zero of these shifts is unsure by about that much, and those from the blank were mostly more negative than the measured ones.", "threshold_shift_of_all_cells_V": {"mean": -0.368, "standard_error": 0.099, "cells": 125, "mean_from_the_stack_with_no_layer": -0.098}, "r2SCAN": {"vacuum_step_hafnia_less_silica_eV": -1.539, "slab_gap_eV": 3.174, "highest_filled_state_shares": {"O": 0.93, "Si": 0.0, "Hf": 0.05, "Nb": 0.0, "P": 0.02}, "lowest_empty_state_shares": {"O": 0.32, "Si": 0.0, "Hf": 0.06, "Nb": 0.62, "P": 0.01}, "threshold_shift_V": 0.249, "largest_force_left_eV_per_angstrom": 0.047, "dopants": {"Nb": {"effective_coordination_number": 5.05, "oxygen_bond_angstrom": 1.941, "share_of_its_oxygens_on_Si": 0.05, "share_of_its_oxygens_on_Hf": 0.75}, "P": {"effective_coordination_number": 3.9, "oxygen_bond_angstrom": 1.539, "share_of_its_oxygens_on_Si": 0.0, "share_of_its_oxygens_on_Hf": 0.5}}, "Si_O_Si_bridges": 47, "oxygens_on_one_Si": 2, "O_O_bonds": 0}, "structure_from_the_learned_potentials": {"cell_angstrom": [10.5, 10.5, 30.0], "elements": "O Si O Si O O O Si Si Si Si O O O O O O O Si O O O O O O O O Si Si O O O Si Si Si Si O O O O O Si O Si Si O O Si O O O Si Si Si O O Si O O O O O O O O O O Si Si O O Si O O O Hf Hf O O O O Hf Hf O O Hf O O O Hf Hf O Hf O O O O O O Hf Hf Hf O Hf Hf O O O O O O O O O Hf Hf Hf O O O O Hf Hf O O O Hf O O Hf O Hf Hf O Hf O O O O Hf O O O O O Nb O O O P O O O P Nb O O O P O O P O O O O O O O Nb O Nb", "tags": "0001110010001000011100110010001011000011000011100001111111001111101111101221112211222212211111211122221112111111111222212222221111212121221222221111111111111111111111111111", "positions_angstrom": [[5.39, 8.342, 5.779], [2.246, 3.444, 5.863], [2.34, 6.485, 7.847], [2.415, 9.004, 11.468], [8.97, 5.226, 10.594], [6.258, 9.22, 12.763], [1.194, 2.421, 5.146], [0.856, 8.887, 6.362], [7.679, 4.387, 10.077], [4.861, 2.137, 6.478], [2.404, 6.354, 6.218], [0.125, 1.775, 7.471], [9.638, 9.611, 10.316], [1.341, 10.381, 5.924], [5.27, 7.155, 8.095], [6.27, 3.005, 6.49], [5.158, 4.375, 8.338], [3.196, 3.665, 9.79], [1.722, 1.395, 11.224], [5.585, 6.709, 12.591], [3.773, 2.955, 5.571], [7.704, 4.504, 8.374], [8.88, 9.818, 12.775], [3.681, 5.23, 11.672], [3.962, 6.274, 5.849], [1.108, 8.76, 7.959], [2.392, 8.103, 10.105], [6.443, 4.4, 7.342], [5.823, 9.786, 6.393], [7.312, 9.922, 5.804], [7.253, 0.284, 10.054], [1.628, 7.661, 5.623], [5.229, 5.173, 12.199], [6.864, 1.657, 10.808], [0.986, 2.712, 8.451], [5.941, 8.342, 8.95], [6.418, 5.698, 6.35], [5.719, 9.681, 8.022], [2.695, 0.102, 11.22], [0.916, 8.931, 12.136], [4.353, 1.982, 8.029], [0.433, 1.247, 5.967], [5.031, 0.62, 5.919], [8.786, 10.09, 6.357], [10.17, 9.942, 11.819], [5.298, 8.354, 10.429], [3.646, 8.499, 12.39], [1.553, 7.498, 8.861], [9.752, 8.802, 6.094], [9.444, 0.815, 5.505], [1.853, 4.984, 5.528], [2.59, 4.155, 11.203], [0.003, 5.186, 10.066], [5.214, 8.201, 12.053], [0.304, 0.953, 11.894], [2.397, 2.71, 12.025], [7.378, 10.329, 13.146], [5.426, 2.296, 10.33], [0.121, 3.906, 9.098], [8.699, 10.322, 7.972], [7.559, 8.306, 9.205], [6.355, 4.822, 11.006], [4.966, 4.13, 13.446], [0.295, 6.63, 9.407], [1.462, 1.773, 9.677], [2.088, 3.343, 7.462], [1.159, 4.902, 11.181], [8.316, 9.745, 9.404], [4.562, 3.09, 9.171], [7.929, 2.818, 10.43], [6.991, 1.23, 12.376], [5.295, 6.881, 6.493], [9.383, 1.723, 17.147], [7.796, 0.612, 24.85], [7.468, 9.362, 23.037], [10.095, 6.009, 20.78], [4.902, 9.34, 20.716], [6.11, 4.148, 21.1], [10.236, 0.617, 24.799], [4.939, 9.369, 22.841], [10.079, 3.681, 15.77], [6.126, 1.389, 15.758], [1.105, 4.112, 23.326], [2.545, 4.111, 24.852], [4.986, 7.617, 24.799], [8.941, 5.862, 24.426], [1.388, 9.449, 19.437], [7.796, 4.112, 24.854], [2.218, 2.362, 23.038], [7.409, 0.642, 19.421], [2.142, 4.069, 19.497], [9.0, 9.687, 18.641], [4.718, 2.441, 20.724], [0.864, 7.64, 21.198], [2.546, 0.611, 24.852], [7.112, 0.708, 17.375], [8.933, 7.643, 20.337], [6.421, 9.283, 19.386], [7.468, 2.364, 23.039], [3.69, 5.862, 24.427], [3.691, 9.361, 24.426], [6.355, 4.114, 23.327], [6.012, 7.576, 21.256], [4.852, 5.925, 20.66], [7.598, 7.749, 18.66], [2.218, 9.362, 23.038], [8.891, 0.417, 20.891], [9.75, 8.225, 15.88], [3.633, 7.756, 20.58], [3.359, 2.365, 19.183], [7.412, 8.525, 16.922], [4.768, 1.458, 14.064], [3.597, 7.84, 17.587], [1.494, 4.137, 17.414], [10.041, 2.24, 20.777], [1.104, 0.612, 23.326], [8.942, 2.363, 24.427], [10.236, 4.118, 24.796], [10.19, 2.369, 22.842], [0.754, 4.041, 21.168], [7.796, 7.612, 24.851], [1.105, 7.612, 23.324], [8.941, 9.362, 24.426], [2.545, 7.611, 24.85], [10.189, 9.372, 22.84], [10.189, 5.871, 22.841], [2.246, 7.356, 19.139], [3.86, 10.142, 18.904], [6.086, 0.705, 21.093], [8.733, 10.007, 16.569], [2.218, 5.861, 23.037], [10.143, 9.33, 20.572], [6.355, 7.612, 23.326], [8.664, 4.639, 20.524], [6.354, 0.612, 23.325], [3.571, 4.124, 21.027], [7.468, 5.862, 23.04], [10.236, 7.617, 24.797], [8.468, 2.421, 19.584], [3.69, 2.361, 24.428], [4.94, 2.368, 22.843], [4.986, 4.116, 24.799], [4.986, 0.614, 24.798], [4.939, 5.871, 22.842], [4.664, 2.935, 16.079], [2.244, 0.724, 19.616], [7.715, 2.769, 15.548], [3.465, 5.668, 19.131], [3.484, 0.658, 21.072], [1.581, 0.438, 15.771], [5.029, 10.219, 16.203], [2.093, 0.568, 17.291], [8.28, 4.018, 17.582], [0.953, 4.471, 16.056], [3.583, 9.569, 17.04], [0.108, 0.211, 15.618], [2.15, 1.629, 14.987], [0.929, 2.218, 19.331], [10.288, 7.174, 16.816], [9.223, 6.65, 17.786], [0.87, 0.626, 21.199], [8.849, 2.986, 16.554], [0.382, 5.958, 15.942], [6.083, 2.551, 19.149], [1.967, 4.264, 14.955], [6.51, 5.887, 19.113], [7.455, 0.108, 14.76], [0.982, 7.738, 17.553], [2.39, 9.64, 15.441], [7.316, 4.058, 19.346], [0.945, 5.797, 19.36], [3.775, 2.89, 14.508]]}, "structure_after_r2SCAN": {"cell_angstrom": [10.5, 10.5, 30.0], "elements": "O Si O Si O O O Si Si Si Si O O O O O O O Si O O O O O O O O Si Si O O O Si Si Si Si O O O O O Si O Si Si O O Si O O O Si Si Si O O Si O O O O O O O O O O Si Si O O Si O O O Hf Hf O O O O Hf Hf O O Hf O O O Hf Hf O Hf O O O O O O Hf Hf Hf O Hf Hf O O O O O O O O O Hf Hf Hf O O O O Hf Hf O O O Hf O O Hf O Hf Hf O Hf O O O O Hf O O O O O Nb O O O P O O O P Nb O O O P O O P O O O O O O O Nb O Nb", "tags": "0001110010001000011100110010001011000011000011100001111111001111101111101221112211222212211111211122221112111111111222212222221111212121221222221111111111111111111111111111", "positions_angstrom": [[5.39, 8.342, 5.779], [2.246, 3.444, 5.863], [2.34, 6.485, 7.847], [2.456, 9.003, 11.442], [8.997, 5.227, 10.6], [6.279, 9.284, 12.732], [1.194, 2.421, 5.146], [0.856, 8.887, 6.362], [7.714, 4.404, 10.052], [4.861, 2.137, 6.478], [2.404, 6.354, 6.218], [0.125, 1.775, 7.471], [9.691, 9.605, 10.256], [1.341, 10.381, 5.924], [5.27, 7.155, 8.095], [6.27, 3.005, 6.49], [5.158, 4.375, 8.338], [3.208, 3.682, 9.767], [1.77, 1.399, 11.202], [5.653, 6.77, 12.519], [3.773, 2.955, 5.571], [7.704, 4.504, 8.374], [8.913, 9.778, 12.675], [3.726, 5.255, 11.631], [3.962, 6.274, 5.849], [1.108, 8.76, 7.959], [2.427, 8.096, 10.084], [6.443, 4.4, 7.342], [5.823, 9.786, 6.393], [7.312, 9.922, 5.804], [7.278, 0.281, 10.041], [1.628, 7.661, 5.623], [5.292, 5.248, 12.112], [6.897, 1.676, 10.756], [0.986, 2.712, 8.451], [5.941, 8.342, 8.95], [6.418, 5.698, 6.35], [5.719, 9.681, 8.022], [2.738, 0.099, 11.185], [0.956, 8.914, 12.096], [4.353, 1.982, 8.029], [0.433, 1.247, 5.967], [5.031, 0.62, 5.919], [8.786, 10.09, 6.357], [10.224, 9.926, 11.759], [5.286, 8.407, 10.412], [3.673, 8.509, 12.388], [1.553, 7.498, 8.861], [9.752, 8.802, 6.094], [9.444, 0.815, 5.505], [1.853, 4.984, 5.528], [2.626, 4.175, 11.185], [0.026, 5.186, 10.071], [5.241, 8.257, 12.03], [0.355, 0.936, 11.866], [2.452, 2.717, 11.984], [7.446, 10.362, 13.044], [5.448, 2.31, 10.315], [0.121, 3.906, 9.098], [8.699, 10.322, 7.972], [7.56, 8.299, 9.21], [6.382, 4.873, 10.918], [5.127, 4.223, 13.363], [0.303, 6.632, 9.414], [1.492, 1.775, 9.661], [2.088, 3.343, 7.462], [1.189, 4.905, 11.177], [8.334, 9.732, 9.396], [4.569, 3.092, 9.163], [7.958, 2.833, 10.382], [7.065, 1.276, 12.319], [5.295, 6.881, 6.493], [9.602, 1.914, 16.838], [8.082, 0.818, 24.495], [7.754, 9.568, 22.681], [10.372, 6.215, 20.43], [5.161, 9.542, 20.364], [6.39, 4.345, 20.76], [10.523, 0.822, 24.444], [5.225, 9.574, 22.485], [10.261, 3.856, 15.411], [6.308, 1.574, 15.567], [1.392, 4.317, 22.97], [2.831, 4.316, 24.497], [5.272, 7.822, 24.443], [9.228, 6.068, 24.07], [1.648, 9.638, 19.096], [8.082, 4.317, 24.499], [2.505, 2.567, 22.682], [7.699, 0.835, 19.134], [2.414, 4.26, 19.139], [9.265, 9.878, 18.34], [4.984, 2.636, 20.37], [1.16, 7.835, 20.833], [2.832, 0.816, 24.496], [7.342, 0.892, 17.128], [9.205, 7.852, 20.051], [6.706, 9.489, 19.091], [7.754, 2.569, 22.683], [3.976, 6.067, 24.071], [3.977, 9.566, 24.07], [6.642, 4.319, 22.972], [6.296, 7.764, 20.89], [5.117, 6.126, 20.302], [7.834, 7.91, 18.4], [2.504, 9.568, 22.682], [9.191, 0.627, 20.577], [9.945, 8.371, 15.565], [3.914, 7.943, 20.227], [3.625, 2.549, 18.83], [7.639, 8.668, 16.666], [4.902, 1.577, 13.906], [3.862, 7.988, 17.259], [1.664, 4.3, 17.079], [10.331, 2.45, 20.429], [1.391, 0.818, 22.971], [9.228, 2.568, 24.072], [10.523, 4.323, 24.44], [10.477, 2.575, 22.486], [1.032, 4.239, 20.808], [8.083, 7.817, 24.496], [1.392, 7.818, 22.968], [9.227, 9.567, 24.071], [2.832, 7.816, 24.494], [10.476, 9.577, 22.485], [10.476, 6.076, 22.485], [2.495, 7.539, 18.808], [4.117, 10.308, 18.567], [6.358, 0.918, 20.758], [8.932, 10.148, 16.283], [2.504, 6.066, 22.682], [10.414, 9.53, 20.226], [6.642, 7.818, 22.97], [8.926, 4.889, 20.161], [6.641, 0.817, 22.97], [3.843, 4.318, 20.669], [7.755, 6.067, 22.684], [10.523, 7.823, 24.441], [8.716, 2.639, 19.303], [3.977, 2.567, 24.072], [5.227, 2.573, 22.488], [5.272, 4.322, 24.443], [5.273, 0.819, 24.442], [5.226, 6.076, 22.487], [4.817, 3.039, 15.943], [2.508, 0.911, 19.273], [7.899, 2.925, 15.248], [3.723, 5.856, 18.777], [3.764, 0.854, 20.726], [1.769, 0.58, 15.51], [5.296, 10.33, 15.942], [2.303, 0.687, 17.01], [8.512, 4.21, 17.249], [1.128, 4.64, 15.722], [3.814, 9.704, 16.707], [0.308, 0.313, 15.356], [2.268, 1.821, 14.774], [1.189, 2.397, 18.972], [10.519, 7.348, 16.507], [9.493, 6.845, 17.53], [1.165, 0.832, 20.849], [9.054, 3.159, 16.227], [0.569, 6.127, 15.62], [6.338, 2.769, 18.799], [2.146, 4.439, 14.628], [6.734, 6.073, 18.766], [7.622, 0.227, 14.617], [1.245, 7.918, 17.196], [2.623, 9.841, 15.105], [7.571, 4.258, 19.015], [1.212, 5.985, 19.005], [3.921, 3.009, 14.367]]}, "run_times": ["melt and quench of 2 cells with the learned potential PET-MAD, 64 runs (172 atoms): 2,159 to 6,848 s each on 4 vCPUs (AMD EPYC, Intel Xeon).", "r²SCAN relaxation, 127 runs (172 atoms): 137 to 785 s each on 16 vCPUs (AMD EPYC, Intel Xeon).", "HSE06 single point, 4 runs (172 atoms): 536 to 922 s each on 16 vCPUs (AMD EPYC, Intel Xeon)."]}